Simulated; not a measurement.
{"formula": "TbMg", "space_group": "Pm-3m", "property": "optical response and colour of a metal", "method": {"name": "r²SCAN", "program": "our DFT code", "known_error": "In our tests on 21 metals, its reflectance near 633 nm missed the measured one by 4 percentage points in the median, but by 19 to 28 in copper, TiN and AuAl₂, and in an earlier test by 38 in VN."}, "notes": ["The spectrum is that of independent particles, without local fields or spin–orbit coupling. The free electrons' damping isn't calculated, but taken as 0.1 eV. The transitions between bands are smeared by 0.1 eV, and their lifetimes, which would smooth peaks and dips, are left out.", "A reflectance is a flat surface's at normal incidence, and the colour is that of its mirror reflection in daylight. They and ε are means over polarisations. The film is free-standing and has that mean ε, and the sunlight is AM1.5G. The sphere is far smaller than the wavelength, and a value for a range is a mean over photon energy. The dip is the lowest clear local minimum from 390 to 750 nm, and its place is only rough.", "The 4f electrons of Tb are held in the core, so every transition from or to them is missing.", "The lowest plasmon is taken as the first energy at which ε₁ rises through zero with an ε₂ under 2, or under 5 if that zero is sharp. The strongest peak of energy loss can lie far higher.", "The remaining notes are on the crystal's structure and ground state.", "Tb is calculated as trivalent, with its 4f electrons held in the core, so their moment and levels are left out. Its PAW file is pslibrary's, regenerated with an added f projector that was set by agreement with VASP."], "caution": "The crystal's structure or ground state is in some doubt; see the notes after the results.", "values": {"unscreened_plasma_energy_of_free_electrons_eV": 3.79, "lowest_plasmon_eV": 4.71, "interband_onset_eV": null, "width_of_clear_window_above_plasmon_eV": 0.0, "reflectance_percent": {"450 nm": 59, "550 nm": 56, "633 nm": 55, "650 nm": 55}, "permittivity_at_633_nm": {"ε1": -1.7, "ε2": 20}, "dip_in_reflectance": {"wavelength_nm": 490, "reflectance_percent": 52}, "interband_ε2": {"0.5 eV": 22, "0.75 eV": 20, "1 eV": 19, "1.25 eV": 26, "1.5 eV": 29, "2 eV": 20, "3 eV": 9.3, "5 eV": 4.7}, "plasmonic_quality_−ε1/ε2_at_633_nm": 0.09, "colour_CIELAB": {"L*": 80, "a*": 2, "b*": -1, "C*": 3}, "sunlight_absorbed_by_an_opaque_piece_percent": 43, "daylight_through_a_10_nm_film_percent": 26, "absorption_of_a_small_sphere_in_water_um2_per_um3": {"400 to 700 nm": 18, "700 to 1350 nm": 5.3}, "mean_interband_ε2_from_800_to_2500_nm": 23}, "structure": {"cell": {"a": 3.802}, "sites": [["Tb", "1a", 0, 0, 0], ["Mg", "1b", 0.5, 0.5, 0.5]], "relaxed_in": "r²SCAN", "starting_structure": "a measured one from the Crystallography Open Database"}, "ground_state": {"method": "r²SCAN", "program": "our DFT code", "energy_above_hull_meV_per_atom": 0, "magnetic_order_without_4f_moments": "none"}, "notes_on_the_results": {"notes": ["The mean ε₁ first rises through zero at 0.85 eV, but with an ε₂ of 22 that is too damped to count as a plasmon. The lowest zero that is sharp, or has little loss, is the plasmon at 4.71 eV.", "Up to 8 eV, the mean ε₂ of the transitions between bands has local peaks of 28 at 1.4 eV and 6.3 at 5.2 eV. It is already over 1 at 0.3 eV, the lowest energy that is looked at, so no onset is given. It is over 1 at the plasmon, so no clear window, in which it would stay under 1, opens there.", "Between 0.5 and 5 eV, a small sphere of it in water absorbs with its most prominent peak at 4.48 eV, where its cross-section for each volume is 169 μm² per μm³ and ε is −2.6 + 2.5i. The sphere's plasmon needs ε₁ near −3.5 and a small ε₂.", "The remaining notes are on the crystal's structure and ground state.", "Learned potentials relaxed some other structures of this formula and put them higher, and DFT didn't calculate them, so one may still be lower."]}, "run_times": {"this_property": ["Our DFT code, r²SCAN single point with independent-particle optics (2 atoms, 1,024 k-points, 21 empty bands): 12 s on 4 vCPUs (AMD EPYC)."]}}